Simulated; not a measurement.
{"formula": "Ho(CH3ON)2(HCO2)3", "space_group": "C2", "property": "band gap", "method": {"name": "HSE06, without phonons or spin–orbit coupling", "program": "our DFT code"}, "notes": ["HSE06's band edges were sought on its k-mesh, at points where the ground state's bands lie at or near their edges, and where its own levels pointed to a narrower gap. So a place that symmetry doesn't fix is usually taken from those bands, and is only rough.", "Real 4f levels can lie within the gap, and absorb light below it.", "Coordinates of k are in the reciprocal axes of the conventional cell.", "The remaining notes are on the crystal's structure and ground state.", "Another structure of this formula may hold other molecules, as an isomer does, and then isn't a form of the same compound.", "Ho is calculated as trivalent, with its 4f electrons held in the core, so their moment and levels are left out. Its PAW file is pslibrary's, regenerated with an added f projector that was set by agreement with VASP."], "caution": "The crystal's structure or ground state is in some doubt; see the notes after the results.", "values": {"band_gap_eV": 6.43, "gap_type": "indirect", "valence_top_at": "zone-boundary point k = (1, 0, −0.5)", "conduction_bottom_at": "near k = (0.01, 0.54, 0.5)", "least_direct_gap_eV": 6.49, "least_direct_gap_at": "near k = (0.01, 0.54, 0.5)"}, "structure": {"cell": {"a": 11.24, "b": 7.048, "c": 6.506, "beta": 108.93}, "sites": [["N", "4c", 0.151, 0, 0.9692], ["H", "2a", 0, 0.6039, 0], ["H", "4c", 0.0113, 0.978, 0.681], ["H", "4c", 0.1249, 0.1371, 0.9736], ["H", "4c", 0.1872, 0.148, 0.3881], ["H", "4c", 0.2197, 0.941, 0.0965], ["Ho", "2b", 0, 0.5179, 0.5], ["C", "2a", 0, 0.449, 0], ["C", "4c", 0.0884, 0.9002, 0.7979], ["C", "4c", 0.2386, 0.2195, 0.5421], ["O", "4c", 0.004, 0.3652, 0.831], ["O", "4c", 0.1116, 0.7322, 0.7652], ["O", "4c", 0.1473, 0.6857, 0.3713], ["O", "4c", 0.1755, 0.3309, 0.619]], "relaxed_in": "r²SCAN", "starting_structure": "a measured one from the Crystallography Open Database"}, "ground_state": {"method": "r²SCAN", "program": "our DFT code", "energy_above_hull_meV_per_atom": 121, "band_gap_eV": 5.13, "magnetic_order_without_4f_moments": "none"}, "notes_on_the_results": {"notes": ["The remaining notes are on the crystal's structure and ground state.", "Another structure of this formula, one from the Materials Project in space group C222_1, lies 7 meV per atom below the crystal."], "on_the_method": {"known_error": "In our tests on 19 crystals other than halides to which it gave over 6 eV, HSE06 missed the measured gap, mostly an edge of absorption, by 0.65 eV on average, and was usually too narrow."}}, "run_times": {"this_property": ["Our DFT code, HSE06 single point with band energies (25 atoms, 3×3×3 k-mesh, bands at 7 k-points): 1.7 min on 16 vCPUs (AMD EPYC)."]}}